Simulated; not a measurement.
{"material": "amorphous Sr₀.₈Al₀.₂O₀.₆₇N₀.₂₉ on GaAs", "family": "amorphous insulators on silicon, germanium and other cubic channels", "design": {"channel": "GaAs", "host": "Sr", "guest": "Al", "share": 0.2, "nitrogen": 0.3}, "what": "one periodic stack of amorphous Sr₀.₈Al₀.₂O₀.₆₇N₀.₂₉ and GaAs(001), with two interfaces", "formula": "Al14Ga48Sr56As40N24O53", "method": "A stack is periodic, with two abrupt interfaces on GaAs(001), and has no native oxide, interlayer, hydrogen or fixed charge. Both of the channel's faces end in Ga. The insulator has just enough extra anions to take the electrons of the faces' cut bonds. The insulator was melted and quenched between the faces by the learned potential PET-MAD, with every mass set to 25 u, under restraints that keep the channel whole, its back bonds free of anions, the anions apart and the film unpolarised. Then r²SCAN relaxed it for up to about eight steps at one k-point, with the channel's inner planes held, and lined up the two sides by the potentials at their atoms. The insulator's edges are medians over 5 cells of the glass alone, which PET-MAD quenched and r²SCAN relaxed. They are from PBE0 with 1/ε∞ of exact exchange, in one snapshot of PET-MAD's zero-point and 300 K vibrations. The channel's edges are HSE06's at r²SCAN's lattice, with the valence edge raised as spin–orbit coupling raises r²SCAN's. The code is our DFT code, but for the channel's lattice and spin–orbit shift and the glass's ε∞, which are VASP's.", "check_against_measurements": {"summary": "This method failed its check, against internal photoemission from one group on 12 channels and photoemission from seven groups on silicon. Between channels, a change in the insulator's conduction edge over the channel's valence edge was 0.68 eV off (root mean square), where 0.5 was allowed and predicting no change gives 0.70. A change of insulator was 0.69 eV off for electrons, against 0.64, and 0.87 for holes, against 0.92. Without silica, both were about twice as far off as predicting no change. Against internal photoemission, the conduction edges of insulators other than silica lay 0.5 eV too low on silicon, on average, and 0.5 eV too high on germanium. Barriers for holes were 0.7 eV too high on average, and Al₂O₃'s and HfO₂'s on silicon 0.9 to 2.3 eV too high. Nine of the alloy channels weren't compared, SiGe among them. The channel's gap, which the barrier for electrons subtracts, is unchecked, as are the density, the permittivity and the bonds.", "properties": {}}, "caveats": ["The potential feels no long-range field, and it sets where the ions near the interface end up, and so the interface's dipole. Melting eight pairs again in r²SCAN moved their mean barriers by up to 0.7 eV, and the standard errors leave that out.", "A stack has a gap if r²SCAN gives it over 0.3 eV at its one k-point. The others are averaged in, and the mean is unsound if they are the majority.", "By our own rule, a cell is partly crystallised if its cations' strongest Bragg peak is over half a perfect crystal's. Glassy ones have 0.15 to 0.4 of it, and some lie between.", "The hybrid's gaps of these glasses can miss those of real films by about 2 eV either way. Silica's is 9.9 eV against a measured 8.9 (Afanas'ev and Stesmans, 2000)."], "this_stack": {"electron_barrier_ev": null, "hole_barrier_ev": null, "r2scan_gap_at_one_k_point_ev": 0.181}, "mean_of_all_stacks": {"electron_barrier_ev": null, "hole_barrier_ev": null, "percent_with_a_gap": 10.0}, "partly_crystallised": false, "strongest_bragg_peak_of_the_cations": 0.195, "mean_atom_of_the_channel_faces": {"bonds_to_insulator_anions": 1.812, "bonds_to_insulator_cations": 0.0, "bonds_along_the_face": 0.0, "share_with_under_four_bonds": 0.188}, "largest_force_left_ev_angstrom": 0.788, "quench_ps": 13.8, "structure_from_learned_potential": {"lattice_angstrom": [[11.336, 0.0, 0.0], [0.0, 11.336, 0.0], [0.0, 0.0, 37.727]], "sites_fractional": [["Ga", 0.013, 0.0152, 0.375], ["Ga", 0.2412, 0.2244, 0.3791], ["Ga", 0.0034, 0.4992, 0.3727], ["Ga", 0.2845, 0.7749, 0.3764], ["Ga", 0.4967, 0.0018, 0.3776], ["Ga", 0.7044, 0.2008, 0.3836], ["Ga", 0.5191, 0.5085, 0.3737], ["Ga", 0.7328, 0.7355, 0.3734], ["As", 0.1307, 0.3694, 0.3401], ["As", 0.3733, 0.1229, 0.3387], ["As", 0.1321, 0.8765, 0.3393], ["As", 0.3795, 0.6259, 0.339], ["As", 0.6296, 0.3614, 0.3416], ["As", 0.8661, 0.1248, 0.3415], ["As", 0.6209, 0.8745, 0.338], ["As", 0.8814, 0.6296, 0.338], ["Ga", 0.9957, 0.2476, 0.3015], ["Ga", 0.2497, 0.0017, 0.3001], ["Ga", 0.0063, 0.7544, 0.3], ["Ga", 0.2501, 0.5005, 0.3007], ["Ga", 0.4993, 0.2487, 0.3013], ["Ga", 0.7503, 0.9985, 0.301], ["Ga", 0.501, 0.7509, 0.2996], ["Ga", 0.7494, 0.4962, 0.3015], ["As", 0.125, 0.125, 0.2629], ["As", 0.375, 0.375, 0.2629], ["As", 0.125, 0.625, 0.2629], ["As", 0.375, 0.875, 0.2629], ["As", 0.625, 0.125, 0.2629], ["As", 0.875, 0.375, 0.2629], ["As", 0.625, 0.625, 0.2629], ["As", 0.875, 0.875, 0.2629], ["Ga", 0.0, 0.0, 0.2254], ["Ga", 0.25, 0.25, 0.2254], ["Ga", 0.0, 0.5, 0.2254], ["Ga", 0.25, 0.75, 0.2254], ["Ga", 0.5, 0.0, 0.2254], ["Ga", 0.75, 0.25, 0.2254], ["Ga", 0.5, 0.5, 0.2254], ["Ga", 0.75, 0.75, 0.2254], ["As", 0.125, 0.375, 0.1878], ["As", 0.375, 0.125, 0.1878], ["As", 0.125, 0.875, 0.1878], ["As", 0.375, 0.625, 0.1878], ["As", 0.625, 0.375, 0.1878], ["As", 0.875, 0.125, 0.1878], ["As", 0.625, 0.875, 0.1878], ["As", 0.875, 0.625, 0.1878], ["Ga", 0.0, 0.25, 0.1502], ["Ga", 0.25, 0.0, 0.1502], ["Ga", 0.0, 0.75, 0.1502], ["Ga", 0.25, 0.5, 0.1502], ["Ga", 0.5, 0.25, 0.1502], ["Ga", 0.75, 0.0, 0.1502], ["Ga", 0.5, 0.75, 0.1502], ["Ga", 0.75, 0.5, 0.1502], ["As", 0.125, 0.125, 0.1127], ["As", 0.375, 0.375, 0.1127], ["As", 0.125, 0.625, 0.1127], ["As", 0.375, 0.875, 0.1127], ["As", 0.625, 0.125, 0.1127], ["As", 0.875, 0.375, 0.1127], ["As", 0.625, 0.625, 0.1127], ["As", 0.875, 0.875, 0.1127], ["Ga", 0.001, 0.0054, 0.0741], ["Ga", 0.2463, 0.2506, 0.0722], ["Ga", 0.0001, 0.5006, 0.0739], ["Ga", 0.2514, 0.7534, 0.0737], ["Ga", 0.5021, 0.9982, 0.0736], ["Ga", 0.752, 0.2485, 0.0745], ["Ga", 0.4949, 0.5065, 0.0761], ["Ga", 0.7528, 0.7478, 0.0744], ["As", 0.1183, 0.3853, 0.031], ["As", 0.3832, 0.1276, 0.0342], ["As", 0.1292, 0.8846, 0.0367], ["As", 0.3794, 0.6304, 0.0335], ["As", 0.6246, 0.3841, 0.0411], ["As", 0.8797, 0.1286, 0.0309], ["As", 0.6383, 0.8773, 0.034], ["As", 0.8829, 0.6309, 0.037], ["Ga", 0.9567, 0.3005, 0.99], ["Ga", 0.2662, 0.9947, 0.9973], ["Ga", 0.0048, 0.7631, 0.9974], ["Ga", 0.2171, 0.5503, 0.9945], ["Ga", 0.4326, 0.3322, 0.0089], ["Ga", 0.7925, 0.9606, 0.9926], ["Ga", 0.5388, 0.7304, 0.9978], ["Ga", 0.7558, 0.5014, 0.002], ["N", 0.3562, 0.3327, 0.4967], ["Al", 0.8111, 0.1753, 0.6696], ["Sr", 0.619, 0.0113, 0.8243], ["O", 0.257, 0.4853, 0.9486], ["Al", 0.2708, 0.8154, 0.5472], ["Sr", 0.67, 0.2239, 0.98], ["Sr", 0.6376, 0.8838, 0.7368], ["N", 0.3689, 0.9523, 0.545], ["N", 0.3045, 0.1915, 0.747], ["N", 0.2938, 0.5756, 0.68], ["N", 0.2533, 0.9929, 0.9487], ["N", 0.7407, 0.7376, 0.7801], ["Sr", 0.0427, 0.2811, 0.6412], ["O", 0.5148, 0.7175, 0.7253], ["O", 0.6396, 0.5307, 0.5675], ["O", 0.6503, 0.6004, 0.3874], ["Al", 0.1346, 0.5385, 0.6802], ["Sr", 0.1519, 0.382, 0.5254], ["Sr", 0.8153, 0.1513, 0.8973], ["O", 0.1397, 0.5508, 0.4848], ["O", 0.9022, 0.6391, 0.9063], ["Sr", 0.6718, 0.3252, 0.8109], ["Sr", 0.2742, 0.7666, 0.9362], ["Sr", 0.7668, 0.9934, 0.613], ["Sr", 0.9465, 0.1184, 0.8158], ["O", 0.6552, 0.8317, 0.8775], ["Al", 0.7268, 0.6281, 0.5925], ["Al", 0.9656, 0.3908, 0.8109], ["Sr", 0.4759, 0.5152, 0.9502], ["Sr", 0.1822, 0.0365, 0.5197], ["O", 0.7223, 0.0377, 0.9525], ["N", 0.9927, 0.4971, 0.4203], ["O", 0.424, 0.8168, 0.6379], ["O", 0.9186, 0.2913, 0.7721], ["O", 0.5616, 0.1702, 0.7784], ["O", 0.7915, 0.2444, 0.4256], ["Sr", 0.7831, 0.4789, 0.8872], ["O", 0.2811, 0.2221, 0.8861], ["O", 0.3186, 0.0768, 0.468], ["Sr", 0.1522, 0.4955, 0.7597], ["O", 0.2148, 0.6942, 0.7797], ["N", 0.1211, 0.6721, 0.9747], ["Sr", 0.3155, 0.2622, 0.8142], ["Sr", 0.7474, 0.7419, 0.9355], ["N", 0.9005, 0.8594, 0.97], ["O", 0.0722, 0.5648, 0.634], ["O", 0.4679, 0.4968, 0.4205], ["N", 0.685, 0.5755, 0.8368], ["N", 0.6699, 0.0281, 0.4992], ["Sr", 0.9856, 0.812, 0.8784], ["Sr", 0.4838, 0.277, 0.8901], ["O", 0.6633, 0.4026, 0.4854], ["Sr", 0.7223, 0.3866, 0.6239], ["Sr", 0.7456, 0.8082, 0.506], ["Sr", 0.5235, 0.8215, 0.5777], ["Al", 0.4279, 0.0947, 0.7664], ["O", 0.558, 0.0296, 0.6022], ["Sr", 0.5133, 0.1182, 0.5467], ["Sr", 0.0146, 0.26, 0.4324], ["O", 0.9756, 0.9575, 0.4198], ["Sr", 0.5062, 0.6472, 0.6686], ["O", 0.649, 0.6103, 0.9795], ["Sr", 0.5224, 0.0175, 0.6664], ["O", 0.3876, 0.0399, 0.8114], ["Sr", 0.315, 0.9836, 0.6148], ["Al", 0.5317, 0.5285, 0.8519], ["Sr", 0.2619, 0.2606, 0.9527], ["O", 0.1275, 0.1176, 0.394], ["Sr", 0.3266, 0.3332, 0.6929], ["N", 0.008, 0.0424, 0.8805], ["O", 0.7056, 0.4795, 0.7667], ["N", 0.5908, 0.1024, 0.4046], ["O", 0.1905, 0.8416, 0.5891], ["Al", 0.7826, 0.5762, 0.7973], ["Sr", 0.7366, 0.1677, 0.7422], ["O", 0.4725, 0.4058, 0.8289], ["O", 0.8309, 0.2013, 0.6233], ["O", 0.7459, 0.7673, 0.572], ["Sr", 0.5335, 0.7118, 0.4292], ["Sr", 0.0016, 0.7324, 0.7651], ["N", 0.8306, 0.3926, 0.9696], ["Sr", 0.4847, 0.5399, 0.5203], ["O", 0.4874, 0.2911, 0.9558], ["O", 0.0684, 0.6092, 0.5554], ["Sr", 0.807, 0.5065, 0.5254], ["N", 0.432, 0.9809, 0.7303], ["O", 0.1681, 0.9752, 0.7126], ["O", 0.7517, 0.7882, 0.4198], ["Sr", 0.9922, 0.8049, 0.5761], ["Sr", 0.2377, 0.5916, 0.8409], ["Sr", 0.0281, 0.0341, 0.9506], ["Al", 0.0783, 0.6748, 0.5103], ["O", 0.2049, 0.7271, 0.4162], ["O", 0.1225, 0.2077, 0.485], ["O", 0.3243, 0.1249, 0.6688], ["Sr", 0.8953, 0.6713, 0.6562], ["O", 0.1968, 0.7894, 0.8704], ["O", 0.867, 0.5499, 0.5936], ["O", 0.0289, 0.6333, 0.7074], ["N", 0.6639, 0.7955, 0.7983], ["O", 0.0381, 0.2563, 0.9477], ["O", 0.9346, 0.3889, 0.4868], ["N", 0.146, 0.8209, 0.5136], ["Al", 0.6176, 0.7278, 0.8446], ["Sr", 0.0787, 0.2847, 0.8795], ["Sr", 0.9733, 0.9556, 0.687], ["Sr", 0.0165, 0.519, 0.9438], ["O", 0.2667, 0.2893, 0.4241], ["Sr", 0.2678, 0.6641, 0.6155], ["N", 0.7339, 0.0386, 0.6842], ["O", 0.5611, 0.4766, 0.8951], ["Sr", 0.7796, 0.2269, 0.4923], ["O", 0.4892, 0.7697, 0.9522], ["Sr", 0.873, 0.4404, 0.7267], ["Sr", 0.5275, 0.5925, 0.7729], ["N", 0.9407, 0.5472, 0.7911], ["O", 0.6181, 0.1227, 0.8783], ["Sr", 0.9729, 0.745, 0.4255], ["Al", 0.271, 0.2266, 0.47], ["O", 0.7912, 0.0331, 0.7868], ["O", 0.9575, 0.1592, 0.6867], ["O", 0.6934, 0.612, 0.638], ["N", 0.9256, 0.6558, 0.4876], ["Sr", 0.7553, 0.4636, 0.4302], ["Sr", 0.5064, 0.3003, 0.4487], ["Sr", 0.2006, 0.948, 0.4332], ["N", 0.1306, 0.3785, 0.8179], ["Sr", 0.2539, 0.5127, 0.4318], ["Sr", 0.5536, 0.9623, 0.9205], ["Sr", 0.7601, 0.9983, 0.4335], ["O", 0.057, 0.3733, 0.5834], ["Sr", 0.2291, 0.0176, 0.8809], ["Sr", 0.3059, 0.783, 0.7178], ["O", 0.3977, 0.8816, 0.4004], ["O", 0.3609, 0.6883, 0.5564], ["N", 0.1079, 0.388, 0.6982], ["Sr", 0.0821, 0.2084, 0.7356], ["N", 0.4589, 0.6725, 0.8399], ["O", 0.7581, 0.3162, 0.6848], ["O", 0.5598, 0.728, 0.4901], ["Al", 0.299, 0.0641, 0.713], ["Sr", 0.4694, 0.9344, 0.4841], ["Al", 0.0207, 0.5187, 0.591], ["O", 0.9273, 0.8596, 0.6334], ["Sr", 0.332, 0.836, 0.8138], ["Al", 0.9934, 0.5196, 0.4686], ["N", 0.8762, 0.3171, 0.849]]}, "structure_after_r2scan": {"lattice_angstrom": [[11.336, 0.0, 0.0], [0.0, 11.336, 0.0], [0.0, 0.0, 37.727]], "sites_fractional": [["Ga", 0.0039, 0.0086, 0.3741], ["Ga", 0.2293, 0.2245, 0.3771], ["Ga", 0.995, 0.4991, 0.3747], ["Ga", 0.2771, 0.7676, 0.3764], ["Ga", 0.4931, 0.9977, 0.3766], ["Ga", 0.6988, 0.1956, 0.3844], ["Ga", 0.5163, 0.5007, 0.3735], ["Ga", 0.7331, 0.727, 0.3743], ["As", 0.1235, 0.372, 0.34], ["As", 0.3697, 0.1227, 0.3385], ["As", 0.1295, 0.8737, 0.3388], ["As", 0.3778, 0.6226, 0.3389], ["As", 0.6275, 0.3564, 0.3411], ["As", 0.8604, 0.1224, 0.3412], ["As", 0.6208, 0.8698, 0.3385], ["As", 0.8795, 0.6277, 0.3376], ["Ga", 0.9928, 0.2457, 0.3018], ["Ga", 0.2482, 0.0001, 0.3001], ["Ga", 0.0045, 0.7524, 0.3], ["Ga", 0.2481, 0.499, 0.301], ["Ga", 0.497, 0.2469, 0.3011], ["Ga", 0.7472, 0.9954, 0.301], ["Ga", 0.4996, 0.7488, 0.3], ["Ga", 0.7472, 0.4938, 0.3019], ["As", 0.125, 0.125, 0.2629], ["As", 0.375, 0.375, 0.2629], ["As", 0.125, 0.625, 0.2629], ["As", 0.375, 0.875, 0.2629], ["As", 0.625, 0.125, 0.2629], ["As", 0.875, 0.375, 0.2629], ["As", 0.625, 0.625, 0.2629], ["As", 0.875, 0.875, 0.2629], ["Ga", 0.0, 0.0, 0.2254], ["Ga", 0.25, 0.25, 0.2254], ["Ga", 0.0, 0.5, 0.2254], ["Ga", 0.25, 0.75, 0.2254], ["Ga", 0.5, 0.0, 0.2254], ["Ga", 0.75, 0.25, 0.2254], ["Ga", 0.5, 0.5, 0.2254], ["Ga", 0.75, 0.75, 0.2254], ["As", 0.125, 0.375, 0.1878], ["As", 0.375, 0.125, 0.1878], ["As", 0.125, 0.875, 0.1878], ["As", 0.375, 0.625, 0.1878], ["As", 0.625, 0.375, 0.1878], ["As", 0.875, 0.125, 0.1878], ["As", 0.625, 0.875, 0.1878], ["As", 0.875, 0.625, 0.1878], ["Ga", 0.0, 0.25, 0.1502], ["Ga", 0.25, 0.0, 0.1502], ["Ga", 0.0, 0.75, 0.1502], ["Ga", 0.25, 0.5, 0.1502], ["Ga", 0.5, 0.25, 0.1502], ["Ga", 0.75, 0.0, 0.1502], ["Ga", 0.5, 0.75, 0.1502], ["Ga", 0.75, 0.5, 0.1502], ["As", 0.125, 0.125, 0.1127], ["As", 0.375, 0.375, 0.1127], ["As", 0.125, 0.625, 0.1127], ["As", 0.375, 0.875, 0.1127], ["As", 0.625, 0.125, 0.1127], ["As", 0.875, 0.375, 0.1127], ["As", 0.625, 0.625, 0.1127], ["As", 0.875, 0.875, 0.1127], ["Ga", 0.0025, 0.0037, 0.0742], ["Ga", 0.2477, 0.2488, 0.0723], ["Ga", 0.001, 0.4991, 0.0746], ["Ga", 0.2518, 0.7529, 0.0739], ["Ga", 0.5045, 0.9952, 0.0742], ["Ga", 0.7544, 0.2454, 0.0749], ["Ga", 0.4954, 0.5051, 0.0759], ["Ga", 0.7528, 0.7475, 0.0751], ["As", 0.1189, 0.381, 0.0329], ["As", 0.3862, 0.1241, 0.0356], ["As", 0.129, 0.8822, 0.0371], ["As", 0.3778, 0.6281, 0.0345], ["As", 0.6282, 0.3809, 0.0421], ["As", 0.8802, 0.1256, 0.0321], ["As", 0.6397, 0.8762, 0.0351], ["As", 0.8826, 0.6295, 0.0388], ["Ga", 0.9614, 0.2932, 0.9919], ["Ga", 0.2766, 0.9835, 0.9988], ["Ga", 0.0021, 0.7572, 0.9985], ["Ga", 0.2144, 0.5428, 0.9969], ["Ga", 0.4389, 0.3251, 0.011], ["Ga", 0.7932, 0.9582, 0.9933], ["Ga", 0.5416, 0.7261, 0.0001], ["Ga", 0.7611, 0.4983, 0.0029], ["N", 0.3299, 0.3434, 0.4918], ["Al", 0.7964, 0.1395, 0.6752], ["Sr", 0.5972, 0.0046, 0.829], ["O", 0.2589, 0.4761, 0.952], ["Al", 0.2475, 0.7964, 0.5506], ["Sr", 0.6793, 0.2219, 0.9811], ["Sr", 0.6161, 0.8468, 0.7358], ["N", 0.347, 0.9335, 0.5491], ["N", 0.271, 0.1604, 0.7513], ["N", 0.2721, 0.5381, 0.6806], ["N", 0.2715, 0.9811, 0.9505], ["N", 0.7372, 0.7246, 0.7822], ["Sr", 0.0078, 0.2586, 0.6379], ["O", 0.4922, 0.6787, 0.7303], ["O", 0.6275, 0.5676, 0.5593], ["O", 0.6449, 0.5952, 0.3873], ["Al", 0.1138, 0.4997, 0.6815], ["Sr", 0.1302, 0.3669, 0.5258], ["Sr", 0.8146, 0.127, 0.8982], ["O", 0.1197, 0.5398, 0.4866], ["O", 0.8923, 0.6346, 0.9104], ["Sr", 0.6752, 0.2889, 0.8203], ["Sr", 0.2737, 0.753, 0.9391], ["Sr", 0.7465, 0.9611, 0.6174], ["Sr", 0.9488, 0.1237, 0.8177], ["O", 0.6394, 0.8377, 0.8776], ["Al", 0.7107, 0.6273, 0.5935], ["Al", 0.9802, 0.3937, 0.8199], ["Sr", 0.4756, 0.5122, 0.9545], ["Sr", 0.1662, 0.0197, 0.5187], ["O", 0.7152, 0.0304, 0.9538], ["N", 0.9766, 0.4939, 0.4219], ["O", 0.3971, 0.7847, 0.6458], ["O", 0.9746, 0.301, 0.7782], ["O", 0.5142, 0.1675, 0.7874], ["O", 0.7787, 0.2433, 0.4259], ["Sr", 0.7808, 0.4685, 0.8933], ["O", 0.2862, 0.201, 0.8892], ["O", 0.3127, 0.0743, 0.4693], ["Sr", 0.1512, 0.4463, 0.7632], ["O", 0.2156, 0.6591, 0.7777], ["N", 0.1174, 0.6628, 0.977], ["Sr", 0.317, 0.2552, 0.823], ["Sr", 0.739, 0.7436, 0.9372], ["N", 0.9001, 0.8562, 0.9711], ["O", 0.0499, 0.5235, 0.6355], ["O", 0.4671, 0.4835, 0.42], ["N", 0.6869, 0.575, 0.8429], ["N", 0.6585, 0.0072, 0.5005], ["Sr", 0.9789, 0.7958, 0.8789], ["Sr", 0.4811, 0.2777, 0.8952], ["O", 0.6463, 0.3828, 0.4887], ["Sr", 0.6884, 0.3569, 0.6367], ["Sr", 0.7189, 0.7766, 0.5112], ["Sr", 0.4978, 0.7918, 0.5834], ["Al", 0.394, 0.077, 0.774], ["O", 0.537, 0.9906, 0.6084], ["Sr", 0.4978, 0.0915, 0.556], ["Sr", 0.9995, 0.2542, 0.4316], ["O", 0.9702, 0.9516, 0.419], ["Sr", 0.4843, 0.6061, 0.6712], ["O", 0.6515, 0.6068, 0.9821], ["Sr", 0.4971, 0.9845, 0.6703], ["O", 0.3583, 0.0144, 0.8182], ["Sr", 0.2848, 0.9573, 0.619], ["Al", 0.5334, 0.524, 0.8555], ["Sr", 0.2659, 0.2469, 0.9563], ["O", 0.1162, 0.1164, 0.3912], ["Sr", 0.299, 0.2902, 0.69], ["N", 0.0103, 0.0299, 0.8804], ["O", 0.709, 0.4561, 0.7753], ["N", 0.5862, 0.0951, 0.4049], ["O", 0.1708, 0.811, 0.5936], ["Al", 0.7828, 0.5595, 0.8043], ["Sr", 0.667, 0.153, 0.7434], ["O", 0.4781, 0.3978, 0.8334], ["O", 0.791, 0.1776, 0.629], ["O", 0.7261, 0.7774, 0.5803], ["Sr", 0.517, 0.7095, 0.4258], ["Sr", 0.0154, 0.7076, 0.7651], ["N", 0.8395, 0.39, 0.971], ["Sr", 0.4659, 0.5313, 0.5181], ["O", 0.4919, 0.2862, 0.9599], ["O", 0.065, 0.5855, 0.5591], ["Sr", 0.7962, 0.4721, 0.5309], ["N", 0.4154, 0.9516, 0.7415], ["O", 0.1485, 0.9246, 0.7231], ["O", 0.7527, 0.7764, 0.4206], ["Sr", 0.9705, 0.7803, 0.5798], ["Sr", 0.2331, 0.5926, 0.8433], ["Sr", 0.0419, 0.0157, 0.9501], ["Al", 0.0589, 0.6556, 0.5145], ["O", 0.2052, 0.7229, 0.4174], ["O", 0.1089, 0.1942, 0.4841], ["O", 0.2986, 0.0704, 0.6765], ["Sr", 0.8748, 0.6356, 0.6587], ["O", 0.1841, 0.7679, 0.8797], ["O", 0.8533, 0.5629, 0.594], ["O", 0.0146, 0.5962, 0.7091], ["N", 0.6652, 0.7855, 0.7992], ["O", 0.0439, 0.2364, 0.9517], ["O", 0.9195, 0.3718, 0.4861], ["N", 0.1204, 0.8037, 0.5183], ["Al", 0.6133, 0.7238, 0.8466], ["Sr", 0.0828, 0.2667, 0.8856], ["Sr", 0.9583, 0.9158, 0.6913], ["Sr", 0.0226, 0.5139, 0.9426], ["O", 0.2548, 0.2792, 0.4229], ["Sr", 0.2439, 0.6255, 0.6149], ["N", 0.7118, 0.0088, 0.6917], ["O", 0.5576, 0.4767, 0.8994], ["Sr", 0.7632, 0.2095, 0.492], ["O", 0.4942, 0.7637, 0.9542], ["Sr", 0.8736, 0.4169, 0.7339], ["Sr", 0.5146, 0.5394, 0.7765], ["N", 0.942, 0.5439, 0.7995], ["O", 0.6174, 0.1352, 0.8773], ["Sr", 0.9737, 0.7401, 0.4317], ["Al", 0.2553, 0.2217, 0.4693], ["O", 0.7608, 0.0884, 0.7969], ["O", 0.9497, 0.1118, 0.6806], ["O", 0.6683, 0.5868, 0.6375], ["N", 0.9034, 0.6345, 0.4937], ["Sr", 0.7375, 0.4628, 0.4344], ["Sr", 0.4938, 0.2846, 0.449], ["Sr", 0.2028, 0.9571, 0.4281], ["N", 0.1432, 0.3888, 0.8306], ["Sr", 0.251, 0.4988, 0.4368], ["Sr", 0.5333, 0.9601, 0.9266], ["Sr", 0.7512, 0.9818, 0.435], ["O", 0.9929, 0.3533, 0.5791], ["Sr", 0.2355, 0.9913, 0.8761], ["Sr", 0.2834, 0.735, 0.7135], ["O", 0.3903, 0.8802, 0.3982], ["O", 0.3399, 0.6696, 0.5579], ["N", 0.0857, 0.3489, 0.6971], ["Sr", 0.0575, 0.174, 0.7326], ["N", 0.4606, 0.6635, 0.8379], ["O", 0.7559, 0.2794, 0.6952], ["O", 0.5323, 0.7188, 0.4865], ["Al", 0.2757, 0.0218, 0.7214], ["Sr", 0.4556, 0.9239, 0.4875], ["Al", 0.9951, 0.499, 0.5917], ["O", 0.9093, 0.8245, 0.6388], ["Sr", 0.3553, 0.813, 0.7964], ["Al", 0.9748, 0.5068, 0.4707], ["N", 0.8833, 0.3102, 0.854]]}, "definitions": "The barrier for holes is the channel's valence edge less the insulator's, and that for electrons is the insulator's conduction edge less the channel's. By our own rule, the glass's valence edge passes over one filled level for every 20 anions, which in oxides usually puts it 0.2 to 0.7 eV under the highest, and with nitrogen can put it further. Its conduction edge passes over up to as many empty levels that are spread over fewer than ten atoms.", "notes_on_the_results": {"why_null": "Most of this design's stacks have no gap, so charge can cross their interfaces and pin the line-up. The mean barriers are left null, as are those of each stack with no gap."}, "run_times": ["r²SCAN and HSE06 on the channel's crystal in our DFT code (8 atoms): 46 s on 16 vCPUs (Intel Xeon).", "melt, quench and vibrations of the glass with PET-MAD, 6 runs (108 atoms): 1,659 to 2,059 s each on 4 vCPUs (AMD EPYC).", "r²SCAN relaxation of the glass in our DFT code, 5 runs (108 atoms): 147 to 1,600 s each on 16 vCPUs (AMD EPYC, Intel Xeon).", "levels of the glass in our DFT code, once with HSE06 and twice with dielectric-dependent PBE0, 5 runs (108 atoms): 513 to 756 s each on 16 vCPUs (Intel Xeon).", "r²SCAN relaxation of the glass in our DFT code, with no result: 1,129 s on 16 vCPUs (Intel Xeon).", "melt and quench of the insulator on the channel with PET-MAD, 10 runs (235 atoms): 746 to 1,341 s each on 16 vCPUs (AMD EPYC, Intel Xeon).", "r²SCAN relaxation of the stack in our DFT code, 10 runs (235 atoms): 489 to 1,813 s each on 16 vCPUs (AMD EPYC, Intel Xeon)."]}